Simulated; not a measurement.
{"formula": "MnIn4SnS8", "space_group": "R3m", "property": "surface energy and work function", "of": {"face": "(0 0 0 1)", "terminations": ["half a plane of Mn, with In at 0.63 Å beneath it as cut", "half a plane of Mn, with 3 S at 1.57 Å beneath it as cut"]}, "method": {"name": "r²SCAN on a slab", "program": "dft"}, "notes": ["The cut leaves half of one plane on each side, and a face that ends in a whole plane can have very different values.", "The cut breaks 5.9 Mn–S (2.55 to 2.56 Å) and 2.0 In–S (2.53 Å) bonds per nm², for the two new faces together.", "The slab's two sides differ, so its energy and stress are their means, and any pair of numbers is in the order of the terminations.", "The slab is bare and stoichiometric. A learned potential (PET-OMat) chose its cut and starting positions, from which r²SCAN relaxed it, with its middle held.", "The values leave out spin–orbit coupling.", "The remaining notes are on the crystal's structure and ground state.", "Without a U, r²SCAN can turn an insulating sulfide or selenide with moments into a metal, as r²SCAN did GaV₄S₈ in our tests, though most such metals had no gap in HSE06 either.", "r²SCAN can give a metal moments that are too large, or that the real one lacks, and can choose the wrong order."], "caution": "Some of these results are doubtful; see the notes after them.", "structure": {"cell": {"a": 7.693, "c": 18.889}, "sites": [["Mn", "3a", 0, 0, 0], ["In", "3a", 0, 0, 0.3669], ["In", "9b", 0.1572, 0.8428, 0.8292], ["Sn", "3a", 0, 0, 0.5362], ["S", "3a", 0, 0, 0.2329], ["S", "3a", 0, 0, 0.7519], ["S", "9b", 0.1537, 0.8463, 0.0807], ["S", "9b", 0.1816, 0.8184, 0.5836]], "relaxed_in": "r²SCAN", "starting_structure": "a calculated one from the Alexandria database", "slab": {"atoms": 56, "thickness_A": 12.6, "surface_cell": {"a": 7.69, "b": 13.32, "gamma": 90.0}}}, "values": {"mean_surface_energy_J_per_m2": null, "work_function_eV": null}, "ground_state": {"method": "r²SCAN", "program": "dft", "energy_above_hull_meV_per_atom": 64, "magnetic_order": "ferromagnetic", "kind_of_order_is_decided_in_this_method": false}, "notes_on_the_results": {"notes": ["More than 3.5 Å below the face, neighbouring atoms move 1.5 Å against each other as the slab relaxes, so it may no longer be a piece of this crystal. So its figures are unreliable, and none is given as a value.", "The remaining notes are on the crystal's structure and ground state.", "The crystal's relaxation moved far from the starting structure.", "The magnetic order is undecided, since the orders that were compared may have ended in different structures or states."], "on_the_method": {"known_error": "None applies, since it gives no value."}}, "run_times": {"this_property": ["The learned potential PET-OMat, first guess at the structure, which DFT may not use (14 atoms): 8 s on 4 vCPUs (Intel Xeon).", "The learned potential PET-OMat, screening and relaxations of candidate slabs, 3 runs (at most 96 atoms): from 82 s (1 face) to 4.1 min (12 faces) on 16 vCPUs (AMD EPYC), summing to 7.2 min.", "r²SCAN relaxation in a fixed cell, 6 runs (spin-polarised, cell with vacuum): from 66 s (28 atoms, 25 k-points, 7 steps) to 4.7 min (56 atoms, 15 k-points, 6 steps) on 16 vCPUs, summing to 16 min.", "r²SCAN single point, 11 runs (spin-polarised): from 43 s (28 atoms, 64 k-points, cell with vacuum) to 6.8 min (56 atoms, 64 k-points, cell with vacuum) on 16 vCPUs, summing to 35 min.", "r²SCAN single point with band energies (28 atoms, 64 k-points, bands at 13 k-points, spin-polarised, cell with vacuum): 94 s on 16 vCPUs (AMD EPYC).", "Together these used 16 vCPU-hours.", "These runs were for 6 cuts of its faces together."]}}